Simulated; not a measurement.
{"formula": "RuSi", "space_group": "Pm-3m", "property": "orbital make-up of the electronic states", "method": {"name": "r²SCAN, with Löwdin's projections of the states", "program": "our DFT code", "known_error": "In our tests on 61 crystals, our DFT code and VASP agreed within 0.05 eV on a centre and 1 point on a share nine times in ten, but another choice of orbitals often changes a share by 10 to 60% of itself, and typically moves a centre by 0.1 eV, or by 0.3 for an early metal's d and 0.7 for a metal's p."}, "notes": ["Our DFT code projects the states on free atoms' orbitals, made orthogonal by Löwdin's method, and our own script averages over energy, so counts and shares are approximate.", "A shell's centre is the mean energy of the middle 80% of its filled states, over all its element's atoms, and its marks are the means around their 10% and 90% points. Its count includes its share of the bonds, so a formally empty shell has one too.", "Energies are from the Fermi level, and states are counted down to −12 eV, or −17 for Si 3p. A shell may have gaps between its marks, so its centre is a mean and needn't be a level. Weight in a distant band can pull a mark far out, and the centre too.", "Densities of states are of both spins, and are converged to about 5%, except beside narrow peaks and in dips. Those at the Fermi level are averaged over about 0.1 eV, so beside a steep edge they take in its tail.", "The rest of the states lies in shells that aren't named, such as most elements' outer s, or in no orbital, as between the atoms. Most metals' empty p shells aren't projected on, so their neighbours' counts and shares take in part of that weight.", "The remaining notes are on the crystal's structure and ground state.", "A real form can lie above another if it is made at high pressure or temperature. DFT can also misrank two forms, as r²SCAN puts rutile above anatase, and hcp Co above bcc."], "structure": {"cell": {"a": 2.913}, "sites": [["Ru", "1a", 0, 0, 0], ["Si", "1b", 0.5, 0.5, 0.5]], "relaxed_in": "r²SCAN", "starting_structure": "a calculated one from the Materials Project"}, "values": {"filled_shells": {"Ru 4d": {"electrons_per_atom": 7.6, "centre_eV": -3.75, "lower_mark_eV": -7.5, "upper_mark_eV": -1.7}, "Si 3p": {"electrons_per_atom": 2.5, "centre_eV": -5.77, "lower_mark_eV": -9.6, "upper_mark_eV": -2.3}}, "states_at_the_fermi_level_per_eV_per_atom": 0.12, "mean_states_per_eV_per_atom_in_ranges_from_the_fermi_level": {"−1.5 to 0 eV": 0.27, "−0.3 to 0 eV": 0.091, "0 to 0.3 eV": 0.13, "0 to 1.5 eV": 0.57}, "shares_at_the_fermi_level_percent": {"Ru 4d": 46, "Si 3p": 20, "the rest": 34}, "states_at_the_fermi_level_per_eV_per_atom_of_its_element": {"Ru 4d": 0.11, "Si 3p": 0.049}}, "ground_state": {"method": "r²SCAN", "program": "our DFT code", "energy_above_hull_meV_per_atom": 10, "magnetic_order": "none"}, "notes_on_the_results": {"notes": ["Within 1.5 eV of the Fermi level the density of states, per eV and atom and averaged over about 0.1 eV, is highest (1.31) at +1.00 eV. It stays above half of that from +0.68 to +1.28 eV. Within 1.5 eV of the Fermi level it is lowest (0.088) at −0.15 eV.", "The remaining notes are on the crystal's structure and ground state.", "The crystal lies 10 meV per atom above another structure of this formula, one from the Materials Project in space group P2_13."]}, "run_times": {"this_property": ["Our DFT code, r²SCAN single point with density of states (2 atoms, 12×12×12 k-mesh, 22×22×22 k-mesh for the density of states): 5 s on 4 vCPUs (AMD EPYC)."]}}